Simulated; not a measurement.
{"material": "amorphous SiO₂/largely crystalline HfO₂ with an oxide layer of 75% Lu and 25% W", "family": "dipole layers between amorphous silica and largely crystalline hafnia", "design": {"dopant": "W", "codopant": "Lu", "share": 75}, "added_cations_1e14_per_cm2": {"Lu": 5.44, "W": 1.81}, "method": "Learned potentials made this structure. NEP89 quenched the two films, and PET-MAD relaxed them, and then, with every mass set to 25 u, melted the middle of the stack at 5000 K, held it at 3200 K for 4.5 ps, cooled it to 1400 K in 9 ps and then to 100 K, and relaxed it. r²SCAN at 500 eV (PAW, Γ point, dipole correction) then relaxed it for up to 12 steps, towards 0.12 eV/Å. Atoms tagged 0 stayed where the potentials put them, and those tagged 2 moved as one body. The undoped stacks' and crystalline oxides' values were calculated beforehand in the DFT code, with the same PAW files. A threshold shift is the vacuum step of a blank, which is the same stack with a layer of HfO₂, less this stack's.", "check_against_measurements": "This method missed its check: for six elements, differences between mean shifts were 0.32 V off, where 0.25 was allowed and predicting no change gives 0.44. That supports a large change's direction, and not its size. The other quantities are unchecked. No measured shift was compared for Lu. No measured shift was compared for W.", "limits": "There is no silicon channel, gate metal or fixed charge, and the layer was put at the interface by hand. The potentials have no explicit long-range electrostatics. PET-MAD's energies favour large dipoles more than r²SCAN's do, so it probably exaggerates differences between layers. The slab's free faces can set its gap. The melt's height is fixed by an assumed volume for each oxide, which the added thickness mostly repeats.", "note": "This is one small glass. Its step scatters from glass to glass by 0.6 to 1.2 V, depending on the layer, so only the mean of many is a prediction. A state's shares are as the DFT code divides it among the atoms, and another division would give other shares.", "zero_of_the_shifts": "The blank only adds HfO₂ to HfO₂, which should shift nothing, yet its vacuum step lies 0.26 ± 0.05 V from that of the stack with no layer, for an unknown cause. So the zero of these shifts is unsure by about that much, and those from the blank were mostly more negative than the measured ones. This layer's mean shift is negative from the blank and positive from the stack with no layer, so the calculation doesn't show which way it moves a threshold.", "threshold_shift_of_all_cells_V": {"mean": -0.104, "standard_error": 0.07, "cells": 127, "mean_from_the_stack_with_no_layer": 0.164}, "r2SCAN": {"vacuum_step_hafnia_less_silica_eV": -2.053, "slab_gap_eV": 2.961, "highest_filled_state_shares": {"O": 0.91, "Si": 0.04, "Hf": 0.0, "Lu": 0.05, "W": 0.0}, "lowest_empty_state_shares": {"O": 0.37, "Si": 0.02, "Hf": 0.02, "Lu": 0.01, "W": 0.58}, "threshold_shift_V": 0.408, "largest_force_left_eV_per_angstrom": 0.113, "dopants": {"Lu": {"effective_coordination_number": 5.15, "oxygen_bond_angstrom": 2.187, "share_of_its_oxygens_on_Si": 0.5, "share_of_its_oxygens_on_Hf": 0.53}, "W": {"effective_coordination_number": 4.61, "oxygen_bond_angstrom": 1.84, "share_of_its_oxygens_on_Si": 0.2, "share_of_its_oxygens_on_Hf": 0.6}}, "Si_O_Si_bridges": 40, "oxygens_on_one_Si": 16, "O_O_bonds": 0}, "structure_from_the_learned_potentials": {"cell_angstrom": [10.5, 10.5, 30.0], "elements": "O O O O O O Si Si Si O O O Si O Si Si Si Si O O O O O Si O O O Si O O Si O O O Si O O O Si O O Si O O O O O Si Si O Si O O O O O Si O O Si O Si O Si Si Si O O Si O O O O Hf Hf O Hf Hf O O Hf O O O Hf O O O O O O O Hf O Hf O O O O O Hf Hf O O O Hf Hf Hf O Hf O Hf O O O Hf O Hf O O O O O Hf O O O O O Hf O O Hf O Hf O O O Hf O O Hf Hf O O Lu O O O O O O O Lu Lu W Lu O O O O Lu O O O Lu W", "tags": "11001100000011010001100001110101101101101100000100001011100001010101011112222112122221212122212121222122211211112112121221211112221211111111221211111111111111111111111", "positions_angstrom": [[2.891, 0.927, 14.084], [2.96, 4.954, 10.645], [2.245, 6.961, 6.268], [9.739, 0.756, 5.482], [1.914, 1.485, 11.451], [5.968, 1.592, 16.624], [4.377, 3.445, 7.05], [8.325, 4.834, 6.83], [2.793, 5.748, 7.196], [3.972, 4.904, 6.417], [1.731, 2.239, 9.12], [9.006, 8.667, 5.809], [6.017, 9.852, 12.557], [2.437, 8.438, 13.088], [6.05, 4.673, 9.058], [7.019, 1.602, 17.834], [5.438, 9.182, 6.886], [8.047, 7.608, 6.606], [8.058, 1.578, 7.252], [3.609, 0.39, 9.691], [3.651, 7.493, 10.923], [2.16, 9.079, 8.019], [0.265, 2.458, 7.058], [9.608, 6.411, 8.841], [4.755, 3.789, 8.61], [6.987, 3.913, 10.165], [9.36, 2.649, 14.713], [3.719, 7.72, 12.531], [3.973, 8.956, 6.21], [7.76, 5.362, 12.256], [6.451, 1.424, 7.13], [7.515, 2.766, 12.639], [3.333, 3.544, 13.316], [10.213, 9.863, 7.689], [9.249, 5.938, 12.096], [10.265, 4.635, 12.604], [1.187, 9.284, 5.611], [5.439, 5.963, 9.796], [4.457, 4.754, 13.39], [9.506, 5.06, 7.942], [9.564, 6.135, 10.474], [10.321, 3.78, 14.068], [5.422, 9.258, 8.529], [1.712, 4.614, 7.668], [3.032, 2.526, 6.936], [6.487, 8.022, 6.48], [5.645, 2.652, 6.418], [3.817, 6.172, 10.014], [9.346, 2.083, 6.392], [3.34, 6.514, 8.509], [2.411, 8.58, 6.483], [6.914, 4.845, 7.677], [5.072, 8.569, 12.856], [8.411, 7.38, 8.215], [0.98, 10.032, 9.884], [7.36, 3.707, 15.793], [2.058, 0.799, 10.022], [0.404, 7.352, 8.612], [8.251, 6.157, 5.893], [1.647, 2.975, 7.69], [6.047, 0.08, 6.326], [2.583, 2.432, 14.358], [5.942, 1.275, 8.663], [6.962, 3.988, 11.807], [10.173, 9.781, 6.068], [5.199, 0.055, 9.51], [8.738, 3.546, 5.908], [5.886, 10.252, 10.96], [0.667, 8.96, 8.632], [5.432, 4.364, 12.197], [1.131, 2.898, 13.7], [5.9, 0.576, 13.543], [3.767, 8.206, 18.735], [1.977, 4.437, 22.986], [8.974, 4.43, 22.992], [0.225, 0.295, 22.694], [0.231, 7.02, 24.088], [6.873, 2.253, 20.555], [5.767, 7.188, 20.551], [7.228, 5.546, 22.707], [8.889, 7.476, 17.415], [7.228, 0.296, 22.701], [5.48, 5.876, 24.518], [0.21, 3.017, 22.503], [3.727, 1.767, 24.087], [9.638, 4.39, 20.55], [1.975, 0.627, 24.504], [5.782, 4.137, 20.797], [5.474, 3.065, 24.472], [9.9, 6.958, 19.138], [1.986, 8.32, 24.45], [3.744, 8.269, 22.499], [0.222, 1.768, 24.086], [1.739, 6.262, 17.683], [3.735, 7.022, 24.087], [5.502, 5.346, 17.449], [8.981, 8.317, 24.464], [4.883, 1.777, 20.501], [1.981, 5.88, 24.51], [1.969, 3.067, 24.453], [5.481, 9.682, 22.983], [0.593, 5.397, 19.526], [8.977, 0.622, 24.512], [3.73, 0.296, 22.692], [5.485, 8.318, 24.462], [6.041, 5.651, 19.332], [3.704, 7.394, 20.606], [5.48, 4.431, 22.995], [5.089, 4.647, 14.864], [3.612, 0.26, 20.075], [1.837, 4.283, 20.834], [9.203, 3.712, 16.631], [5.472, 0.622, 24.51], [7.874, 7.515, 15.466], [1.727, 6.938, 20.36], [7.224, 1.768, 24.094], [8.793, 9.335, 20.884], [8.976, 9.681, 22.985], [10.298, 9.586, 13.636], [8.984, 5.875, 24.516], [3.735, 3.018, 22.506], [0.377, 3.578, 18.35], [3.732, 5.544, 22.702], [1.93, 1.8, 17.774], [1.01, 8.971, 18.18], [7.128, 7.373, 18.549], [10.045, 8.604, 16.055], [8.968, 3.065, 24.47], [7.223, 3.015, 22.509], [1.979, 9.686, 22.979], [2.796, 2.842, 15.915], [0.227, 5.543, 22.701], [3.66, 3.495, 20.293], [2.207, 9.51, 20.863], [0.046, 2.501, 20.308], [8.794, 1.764, 20.66], [0.23, 0.993, 18.74], [10.396, 4.753, 15.353], [7.107, 8.967, 19.896], [3.488, 3.187, 18.354], [0.225, 8.268, 22.502], [7.233, 7.022, 24.094], [9.818, 10.498, 17.057], [7.234, 8.266, 22.504], [2.204, 1.839, 20.19], [4.782, 3.418, 16.687], [6.88, 3.041, 18.676], [2.732, 8.414, 15.993], [8.503, 5.453, 17.28], [9.378, 7.18, 13.109], [3.235, 0.376, 18.167], [4.022, 5.546, 19.761], [7.551, 9.203, 12.988], [7.327, 1.766, 14.517], [0.232, 8.658, 20.255], [8.839, 8.798, 14.244], [1.826, 3.526, 11.573], [5.281, 9.635, 20.775], [8.681, 9.312, 18.281], [1.004, 0.732, 16.255], [8.391, 10.35, 15.26], [6.757, 5.702, 15.794], [3.86, 6.232, 13.233], [6.836, 0.526, 19.068], [8.555, 1.68, 17.22], [1.772, 9.759, 14.475], [2.34, 7.932, 17.622]]}, "structure_after_r2SCAN": {"cell_angstrom": [10.5, 10.5, 30.0], "elements": "O O O O O O Si Si Si O O O Si O Si Si Si Si O O O O O Si O O O Si O O Si O O O Si O O O Si O O Si O O O O O Si Si O Si O O O O O Si O O Si O Si O Si Si Si O O Si O O O O Hf Hf O Hf Hf O O Hf O O O Hf O O O O O O O Hf O Hf O O O O O Hf Hf O O O Hf Hf Hf O Hf O Hf O O O Hf O Hf O O O O O Hf O O O O O Hf O O Hf O Hf O O O Hf O O Hf Hf O O Lu O O O O O O O Lu Lu W Lu O O O O Lu O O O Lu W", "tags": "11001100000011010001100001110101101101101100000100001011100001010101011112222112122221212122212121222122211211112112121221211112221211111111221211111111111111111111111", "positions_angstrom": [[3.054, 1.065, 13.912], [2.976, 5.021, 10.634], [2.245, 6.961, 6.268], [9.739, 0.756, 5.482], [1.88, 1.461, 11.438], [5.907, 1.668, 16.3], [4.377, 3.445, 7.05], [8.325, 4.834, 6.83], [2.793, 5.748, 7.196], [3.972, 4.904, 6.417], [1.731, 2.239, 9.12], [9.006, 8.667, 5.809], [6.014, 9.867, 12.48], [2.437, 8.652, 12.805], [6.05, 4.673, 9.058], [6.939, 1.744, 17.516], [5.438, 9.182, 6.886], [8.047, 7.608, 6.606], [8.058, 1.578, 7.252], [3.586, 0.399, 9.645], [3.729, 7.59, 10.804], [2.16, 9.079, 8.019], [0.265, 2.458, 7.058], [9.608, 6.411, 8.841], [4.755, 3.789, 8.61], [7.059, 3.979, 10.128], [9.315, 2.76, 14.561], [3.712, 7.833, 12.398], [3.973, 8.956, 6.21], [7.759, 5.429, 12.312], [6.451, 1.424, 7.13], [7.433, 2.821, 12.526], [3.265, 3.639, 13.038], [10.213, 9.863, 7.689], [9.254, 5.979, 12.054], [10.26, 4.667, 12.466], [1.187, 9.284, 5.611], [5.466, 5.991, 9.752], [4.345, 4.87, 13.151], [9.506, 5.06, 7.942], [9.525, 6.142, 10.445], [10.334, 3.826, 13.925], [5.422, 9.258, 8.529], [1.712, 4.614, 7.668], [3.032, 2.526, 6.936], [6.487, 8.022, 6.48], [5.645, 2.652, 6.418], [3.856, 6.214, 9.988], [9.346, 2.083, 6.392], [3.34, 6.514, 8.509], [2.411, 8.58, 6.483], [6.914, 4.845, 7.677], [5.106, 8.564, 12.828], [8.411, 7.38, 8.215], [0.962, 10.018, 9.886], [7.258, 3.864, 15.56], [2.048, 0.767, 10.02], [0.404, 7.352, 8.612], [8.251, 6.157, 5.893], [1.647, 2.975, 7.69], [6.047, 0.08, 6.326], [2.606, 2.541, 14.126], [5.942, 1.275, 8.663], [6.945, 4.09, 11.752], [10.173, 9.781, 6.068], [5.172, 0.061, 9.478], [8.738, 3.546, 5.908], [5.85, 10.27, 10.91], [0.667, 8.96, 8.632], [5.412, 4.531, 12.024], [1.102, 2.902, 13.532], [5.894, 0.579, 13.465], [3.637, 8.451, 18.305], [1.822, 4.805, 22.579], [8.819, 4.799, 22.585], [0.07, 0.664, 22.288], [0.076, 7.389, 23.681], [6.742, 2.563, 20.192], [5.617, 7.523, 20.204], [7.074, 5.914, 22.301], [8.737, 7.709, 17.093], [7.074, 0.665, 22.294], [5.325, 6.245, 24.112], [0.055, 3.386, 22.097], [3.572, 2.136, 23.68], [9.462, 4.707, 20.187], [1.82, 0.996, 24.098], [5.672, 4.476, 20.376], [5.319, 3.433, 24.065], [9.725, 7.268, 18.856], [1.831, 8.689, 24.044], [3.59, 8.638, 22.092], [0.067, 2.137, 23.68], [1.49, 6.473, 17.339], [3.58, 7.391, 23.68], [5.447, 5.609, 17.073], [8.826, 8.686, 24.058], [4.766, 2.116, 20.17], [1.826, 6.249, 24.104], [1.814, 3.436, 24.047], [5.326, 10.051, 22.576], [0.438, 5.726, 19.17], [8.822, 0.991, 24.105], [3.575, 0.665, 22.286], [5.33, 8.687, 24.055], [5.89, 6.003, 18.946], [3.559, 7.742, 20.211], [5.325, 4.8, 22.588], [5.004, 4.724, 14.602], [3.482, 0.615, 19.748], [1.703, 4.642, 20.452], [9.106, 3.906, 16.415], [5.317, 0.99, 24.103], [7.777, 7.726, 15.194], [1.592, 7.297, 19.94], [7.07, 2.137, 23.687], [8.655, 9.701, 20.523], [8.821, 10.05, 22.578], [10.281, 9.766, 13.289], [8.829, 6.243, 24.109], [3.58, 3.386, 22.099], [0.214, 3.837, 18.033], [3.578, 5.913, 22.296], [1.862, 2.08, 17.426], [0.918, 9.272, 17.785], [6.983, 7.686, 18.204], [10.019, 8.742, 15.732], [8.813, 3.434, 24.063], [7.068, 3.384, 22.102], [1.824, 10.055, 22.572], [2.799, 3.032, 15.651], [0.072, 5.912, 22.295], [3.535, 3.853, 19.912], [2.054, 9.861, 20.47], [-0.084, 2.807, 19.931], [8.663, 2.076, 20.274], [0.16, 1.246, 18.408], [10.4, 4.851, 15.164], [6.967, 9.241, 19.579], [3.402, 3.495, 18.011], [0.07, 8.636, 22.095], [7.078, 7.391, 23.687], [9.795, 10.705, 16.73], [7.08, 8.635, 22.097], [2.087, 2.195, 19.833], [4.83, 3.588, 16.432], [6.706, 3.221, 18.262], [2.595, 8.558, 15.632], [8.409, 5.69, 16.971], [9.456, 7.252, 13.007], [3.178, 0.699, 17.842], [3.885, 5.892, 19.369], [7.577, 9.268, 12.755], [7.279, 1.835, 14.383], [0.067, 9.033, 19.822], [8.894, 8.928, 13.989], [1.737, 3.535, 11.35], [5.105, 9.941, 20.404], [8.641, 9.561, 17.967], [0.968, 0.958, 15.914], [8.409, 10.49, 15.006], [6.696, 5.871, 15.38], [3.724, 6.343, 13.098], [6.722, 0.737, 18.784], [8.476, 1.85, 16.947], [1.752, 10.0, 14.148], [2.173, 8.124, 17.263]]}, "run_times": ["melt and quench of 2 cells with the learned potential PET-MAD, 64 runs (167 atoms): 3,317 to 6,830 s each on 4 vCPUs (AMD EPYC).", "r²SCAN relaxation, 128 runs (167 atoms): 148 to 882 s each on 16 vCPUs (AMD EPYC, Intel Xeon).", "HSE06 single point, 4 runs (167 atoms): 535 to 853 s each on 16 vCPUs (AMD EPYC, Intel Xeon)."]}